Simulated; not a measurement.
{"formula": "BN", "space_group": "P6_3/mmc", "property": "a calculation that gave no result", "of": {"calculation": "a search for hops in a learned potential", "settings": {"ion": "N", "by": "interstitial"}}, "method": {"name": "a search for hops in a learned potential, for the crystal as relaxed in r²SCAN+rVV10", "program": "UPET 0.3.1, and the DFT code"}, "notes": ["The remaining notes are on the crystal's structure and ground state.", "The gap in r²SCAN+rVV10 is typically 20 to 30% too narrow, by our tests."], "structure": {"cell": {"a": 2.501, "c": 6.525}, "sites": [["B", "2c", "1/3", "2/3", 0.25], ["N", "2d", "1/3", "2/3", 0.75]], "relaxed_in": "r²SCAN+rVV10", "starting_structure": "a measured one from the Crystallography Open Database"}, "ground_state": {"method": "r²SCAN+rVV10", "program": "dft", "energy_above_hull_meV_per_atom": 0, "magnetic_order": "none"}, "notes_on_the_results": {"notes": ["No barrier is given for interstitial N, since the learned potential PET-MAD lets the extra N bond to another, as a neutral atom would and an ion wouldn't, so it may have missed the ion's own hops. So DFT had no sound path to calculate. The search ran in the learned potential PET-MAD, in a supercell of 48 atoms that repeats every 8.2 Å, with the crystal's lattice held. The interstitial and its saddles were then relaxed again in a cell of 288 atoms (14.0 Å), whose energies are given. The potential has no notion of charge. The interstitial can rest in several forms. Form A is a pair of N atoms 1.56 Å apart that share one N site. Form B, which is 0.63 eV higher, is at (0.53, 0.05, 0.02), with 2 B at 1.44 to 1.53 Å and 1 N at 1.55 Å. Energies are counted from the interstitial's lowest form. The interstitial's lowest hop is one from form A to form B, in which 2 atoms move together, by 0.94 and 0.78 Å, with its saddle at 0.88 eV. Of 2 candidate hops, all were followed to a saddle, and 1 of those proved to be several hops in a row. As the potential relaxes them, without DFT, the hops that it followed to a saddle cross the crystal in all three directions at 0.88 eV. That figure doesn't count as a value. Every barrier, place, length and energy here, but the perfect crystal's, comes from structures that the learned potential relaxed and DFT didn't. In the supercell the potential has 0.81 eV for the saddle that limits its own easiest path, and on the same structures, with no atom moved, a second potential, PET-OMat, has 0.77 eV."]}, "run_times": {"this_calculation": ["The learned potential PET-MAD, relaxations and nudged elastic bands for an interstitial's hops (49 atoms, at least 2 paths, minima and saddles relaxed again with 289 atoms): 4.9 min on 16 vCPUs (Intel Xeon)."]}}